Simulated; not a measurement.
{"material": "monolayer α-In₂Se₃ (octahedral In down) on Ti₂CCl₂", "family": "contacts to monolayer semiconductors", "design": {"channel": "octa-down-In2Se3", "contact": "Ti2CCl2", "face": null}, "system": "monolayer α-In₂Se₃ (octahedral In down) on Ti₂CCl₂", "channel": "α-In₂Se₃ (octahedral In down)", "contact": "Ti₂CCl₂", "contact_structure": "chlorine-ended MXene", "contact_face": "(0001)", "method": "One unstrained sheet on a slab of the contact, relaxed in r²SCAN+rVV10 by our DFT code, with 0.1 eV of Gaussian smearing, from a structure that the learned potential PET-MAD had chosen and relaxed. The free sheet's HSE06 band edges, with spin–orbit shifts from r²SCAN in VASP, are placed by the electrostatic potential at the sheet's innermost atoms. The values are the cells' weighted mean.", "check_against_measurements": {"summary": "Against published spectra of 18 monolayers on clean conductors (such as those of Bruix et al.), hole barriers were 0.20 eV off (root mean square, and 0.64 at worst), and the change from one channel to another 0.13 eV off, while three monolayer transistors' electron barriers (Xing et al. and Liu et al.) were 0.16 to 0.63 eV under the calculated ones. The change from one contact to another is much less sure: in those spectra it was 0.23 eV off, no better than predicting no change (0.20), and in devices, mostly of thicker flakes that were calculated as one sheet, it was 0.34 eV off against 0.42, a gain that rests on one laboratory's series, with only 5 of 14 large calculated changes measured at half their size or more. One more measured contact gave no result, as its relaxation didn't settle. A later comparison, with one spectrum each of MoSSe, WSSe, PtTe₂, phosphorene, arsenene and PbI₂ (such as that of Sakano et al.), was worse: their hole barriers were 0.38 eV off (0.73 for phosphorene), and a change of channel 0.41 eV, against 0.73 for predicting none. Beyond those, only the dichalcogenides of Mo and W, PtSe₂, InSe and GaSe were compared. The other properties, the metallic compounds and most of the other contacts weren't.", "properties": {"electron barrier": {"bar": "missed, with an error of 0.23 eV in a change of contact in spectra, against 0.20 for predicting no change, though it met the bar in devices and, over all the spectra, for a change of channel", "least_change_taken_as_resolved": "0.45 eV"}, "hole barrier": {"bar": "missed, with an error of 0.23 eV in a change of contact in spectra, against 0.20 for predicting no change, though it met the bar in devices and, over all the spectra, for a change of channel", "least_change_taken_as_resolved": "0.45 eV"}}, "failed": {"a barrier's change between two contacts, against spectra": "an error in a change of 0.23 eV, against a bar of 0.40 and 0.20 for predicting no change, though it beat that against devices"}}, "limits": "This is an ideal, clean and static contact to an undoped sheet, unlike a metal that is evaporated straight onto one. The free sheet's edges are moved rigidly, which leaves out the contact's screening of the gap and the mixing of their states. Barriers read from transistors can be far lower. Only pure Fe, Co and Ni have spin, and no charge density wave is looked for, though a contact's free top layer can relax into one. The sheet can shift one thin slab's work function by up to about 0.3 eV.", "notes": ["its edges are moved with the potential at its middle, so once carriers enter a band that lies on one side, the barriers can be off by about 0.3 eV"], "definitions": "The electron barrier is the sheet's conduction edge less the Fermi level, and the hole barrier the Fermi level less its valence edge. The spacing is between the two facing planes of atoms. The work of separation parts the two without letting either relax.", "free_sheet": {"structure": "α", "lattice_A": [4.028, 4.028], "ionisation_energy_eV": 6.893, "electron_affinity_eV": 5.355}, "values": {"electron_barrier_eV": -0.113, "hole_barrier_eV": 1.651, "work_function_of_slab_underside_eV": 4.643, "vacuum_level_change_on_adding_sheet_eV": -0.676, "rigid_work_of_separation_J_per_m2": 0.244, "spacing_between_outer_planes_A": 3.426}, "cells": [{"contact_thickness": "2 layers", "contact_strains": [-0.0431, -0.0431], "area_A2": 98.35, "weight": 0.496, "values": {"electron_barrier_eV": -0.162, "hole_barrier_eV": 1.7, "work_function_of_slab_underside_eV": 4.385, "vacuum_level_change_on_adding_sheet_eV": -0.437, "rigid_work_of_separation_J_per_m2": 0.264, "spacing_between_outer_planes_A": 3.443}, "largest_force_eV_per_A": 0.009, "structure_from_learned_potential": {"cell_A": [[-2.014, 10.465, 0.0], [-8.056, -6.976, 0.0], [0.0, 0.0, 38.761]], "symbols": ["Se", "In", "Se", "In", "Se", "Se", "In", "Se", "In", "Se", "Se", "In", "Se", "In", "Se", "Se", "In", "Se", "In", "Se", "Se", "In", "Se", "In", "Se", "Se", "In", "Se", "In", "Se", "Se", "In", "Se", "In", "Se", "Cl", "Cl", "Cl", "Cl", "Cl", "Cl", "Cl", "Cl", "Cl", "Cl", "Cl", "Cl", "Ti", "Ti", "Ti", "Ti", "Ti", "Ti", "Ti", "Ti", "Ti", "Ti", "Ti", "Ti", "C", "C", "C", "C", "C", "C", "C", "C", "C", "C", "C", "C", "Ti", "Ti", "Ti", "Ti", "Ti", "Ti", "Ti", "Ti", "Ti", "Ti", "Ti", "Ti", "Cl", "Cl", "Cl", "Cl", "Cl", "Cl", "Cl", "Cl", "Cl", "Cl", "Cl", "Cl", "Cl", "Cl", "Cl", "Cl", "Cl", "Cl", "Cl", "Cl", "Cl", "Cl", "Cl", "Cl", "Ti", "Ti", "Ti", "Ti", "Ti", "Ti", "Ti", "Ti", "Ti", "Ti", "Ti", "Ti", "C", "C", "C", "C", "C", "C", "C", "C", "C", "C", "C", "C", "Ti", "Ti", "Ti", "Ti", "Ti", "Ti", "Ti", "Ti", "Ti", "Ti", "Ti", "Ti", "Cl", "Cl", "Cl", "Cl", "Cl", "Cl", "Cl", "Cl", "Cl", "Cl", "Cl", "Cl"], "positions_A": [[-7.09, -4.064, 31.748], [-7.092, -1.735, 30.515], [-7.096, -1.728, 28.004], [-5.079, -2.889, 26.317], [-7.102, -4.052, 25.03], [-9.102, -0.575, 31.761], [-9.107, 1.752, 30.525], [-9.11, 1.762, 28.013], [-7.1, 0.595, 26.33], [-9.117, -0.556, 25.021], [-5.078, -0.575, 31.758], [-5.077, 1.75, 30.52], [-5.083, 1.761, 28.008], [-3.072, 0.602, 26.327], [-5.082, -0.56, 25.019], [-7.089, 2.915, 31.758], [-7.089, 5.237, 30.512], [-7.098, 5.249, 28.001], [-5.091, 4.085, 26.325], [-7.103, 2.914, 25.019], [-1.052, -0.574, 31.76], [-1.052, 1.748, 30.515], [-1.056, 1.762, 28.003], [0.951, 0.592, 26.32], [-1.066, -0.57, 25.02], [-3.061, 2.911, 31.759], [-3.061, 5.238, 30.523], [-3.07, 5.246, 28.011], [-1.064, 4.093, 26.322], [-3.078, 2.927, 25.018], [-5.077, 6.398, 31.759], [-5.079, 8.724, 30.522], [-5.086, 8.738, 28.01], [-3.073, 7.575, 26.34], [-5.077, 6.408, 25.019], [0.009, 0.003, 21.609], [-1.006, 5.222, 21.608], [-2.007, 2.321, 21.608], [-3.02, -0.58, 21.622], [-4.036, -3.485, 21.607], [-3.02, 7.557, 21.619], [-4.029, 4.65, 21.623], [-5.035, 1.743, 21.618], [-6.047, -1.169, 21.605], [-7.047, -4.071, 21.584], [-7.049, 4.076, 21.606], [-8.053, 1.159, 21.621], [-6.71, -5.814, 19.908], [-7.72, -0.581, 19.917], [-0.672, 3.489, 19.908], [-1.676, 0.582, 19.918], [-2.683, -2.322, 19.921], [-1.676, 8.72, 19.921], [-2.686, 5.815, 19.921], [-3.692, 2.909, 19.922], [-4.698, 0.002, 19.921], [-5.704, -2.904, 19.908], [-5.704, 5.235, 19.917], [-6.712, 2.326, 19.921], [-0.336, 1.742, 18.76], [-1.344, 6.976, 18.767], [-2.353, 4.07, 18.765], [-3.356, 1.163, 18.768], [-4.36, -1.741, 18.765], [-1.341, -1.164, 18.767], [-4.363, 6.397, 18.767], [-5.37, 3.488, 18.768], [-6.377, 0.581, 18.768], [-7.385, -2.324, 18.759], [-5.368, -4.651, 18.759], [-8.39, 2.903, 18.765], [-0.001, -0.001, 17.617], [-1.011, 5.235, 17.617], [-2.017, 2.327, 17.617], [-3.021, -0.579, 17.619], [-4.027, -3.485, 17.617], [-3.022, 7.56, 17.62], [-4.03, 4.653, 17.619], [-5.036, 1.746, 17.62], [-6.042, -1.159, 17.617], [-7.05, -4.068, 17.614], [-7.048, 4.069, 17.617], [-8.057, 1.163, 17.619], [-6.713, -5.814, 15.917], [-7.72, -0.581, 15.917], [-0.671, 3.488, 15.917], [-1.678, 0.581, 15.917], [-2.685, -2.326, 15.917], [-1.678, 8.72, 15.917], [-2.685, 5.814, 15.917], [-3.692, 2.907, 15.917], [-4.699, 0.0, 15.917], [-5.706, -2.907, 15.917], [-5.706, 5.232, 15.917], [-6.713, 2.326, 15.917], [0.0, 0.0, 12.705], [-1.007, 5.232, 12.705], [-2.014, 2.326, 12.705], [-3.021, -0.581, 12.705], [-4.028, -3.488, 12.705], [-3.021, 7.558, 12.705], [-4.028, 4.651, 12.705], [-5.035, 1.744, 12.705], [-6.042, -1.163, 12.705], [-7.049, -4.07, 12.705], [-7.049, 4.07, 12.705], [-8.056, 1.163, 12.705], [-6.713, -5.814, 11.0], [-7.72, -0.581, 11.0], [-0.671, 3.488, 11.0], [-1.678, 0.581, 11.0], [-2.685, -2.326, 11.0], [-1.678, 8.72, 11.0], [-2.685, 5.814, 11.0], [-3.692, 2.907, 11.0], [-4.699, 0.0, 11.0], [-5.706, -2.907, 11.0], [-5.706, 5.232, 11.0], [-6.713, 2.326, 11.0], [-0.336, 1.744, 9.851], [-1.343, 6.976, 9.851], [-2.35, 4.07, 9.851], [-3.356, 1.163, 9.851], [-4.364, -1.744, 9.851], [-1.343, -1.163, 9.851], [-4.364, 6.395, 9.851], [-5.37, 3.488, 9.851], [-6.377, 0.581, 9.851], [-7.384, -2.326, 9.851], [-5.37, -4.651, 9.851], [-8.391, 2.907, 9.851], [0.0, 0.0, 8.704], [-1.007, 5.232, 8.704], [-2.014, 2.326, 8.704], [-3.021, -0.581, 8.704], [-4.028, -3.488, 8.704], [-3.021, 7.558, 8.704], [-4.028, 4.651, 8.704], [-5.035, 1.744, 8.704], [-6.042, -1.163, 8.704], [-7.049, -4.07, 8.704], [-7.049, 4.07, 8.704], [-8.056, 1.163, 8.704], [-6.713, -5.814, 7.0], [-7.72, -0.581, 7.0], [-0.671, 3.488, 7.0], [-1.678, 0.581, 7.0], [-2.685, -2.326, 7.0], [-1.678, 8.72, 7.0], [-2.685, 5.814, 7.0], [-3.692, 2.907, 7.0], [-4.699, 0.0, 7.0], [-5.706, -2.907, 7.0], [-5.706, 5.232, 7.0], [-6.713, 2.326, 7.0]]}, "structure_after_dft": {"cell_A": [[-2.014, 10.465, 0.0], [-8.056, -6.976, 0.0], [0.0, 0.0, 38.761]], "symbols": ["Se", "In", "Se", "In", "Se", "Se", "In", "Se", "In", "Se", "Se", "In", "Se", "In", "Se", "Se", "In", "Se", "In", "Se", "Se", "In", "Se", "In", "Se", "Se", "In", "Se", "In", "Se", "Se", "In", "Se", "In", "Se", "Cl", "Cl", "Cl", "Cl", "Cl", "Cl", "Cl", "Cl", "Cl", "Cl", "Cl", "Cl", "Ti", "Ti", "Ti", "Ti", "Ti", "Ti", "Ti", "Ti", "Ti", "Ti", "Ti", "Ti", "C", "C", "C", "C", "C", "C", "C", "C", "C", "C", "C", "C", "Ti", "Ti", "Ti", "Ti", "Ti", "Ti", "Ti", "Ti", "Ti", "Ti", "Ti", "Ti", "Cl", "Cl", "Cl", "Cl", "Cl", "Cl", "Cl", "Cl", "Cl", "Cl", "Cl", "Cl", "Cl", "Cl", "Cl", "Cl", "Cl", "Cl", "Cl", "Cl", "Cl", "Cl", "Cl", "Cl", "Ti", "Ti", "Ti", "Ti", "Ti", "Ti", "Ti", "Ti", "Ti", "Ti", "Ti", "Ti", "C", "C", "C", "C", "C", "C", "C", "C", "C", "C", "C", "C", "Ti", "Ti", "Ti", "Ti", "Ti", "Ti", "Ti", "Ti", "Ti", "Ti", "Ti", "Ti", "Cl", "Cl", "Cl", "Cl", "Cl", "Cl", "Cl", "Cl", "Cl", "Cl", "Cl", "Cl"], "positions_A": [[-7.096, -4.06, 31.734], [-7.095, -1.732, 30.506], [-7.095, -1.729, 27.99], [-5.075, -2.889, 26.322], [-7.097, -4.053, 25.014], [-9.109, -0.57, 31.74], [-9.111, 1.755, 30.508], [-9.11, 1.757, 27.992], [-7.092, 0.593, 26.32], [-9.109, -0.56, 24.996], [-5.081, -0.572, 31.74], [-5.082, 1.754, 30.508], [-5.082, 1.758, 27.991], [-3.066, 0.602, 26.32], [-5.074, -0.564, 24.995], [-7.096, 2.916, 31.74], [-7.094, 5.24, 30.506], [-7.096, 5.245, 27.99], [-5.087, 4.083, 26.32], [-7.099, 2.914, 24.995], [-1.056, -0.572, 31.74], [-1.056, 1.753, 30.506], [-1.056, 1.759, 27.99], [0.958, 0.59, 26.322], [-1.059, -0.568, 24.995], [-3.068, 2.917, 31.74], [-3.066, 5.242, 30.508], [-3.07, 5.247, 27.992], [-1.061, 4.091, 26.322], [-3.074, 2.928, 24.994], [-5.081, 6.403, 31.74], [-5.083, 8.728, 30.508], [-5.081, 8.736, 27.992], [-3.068, 7.574, 26.322], [-5.078, 6.406, 24.996], [0.006, 0.003, 21.551], [-1.007, 5.225, 21.551], [-2.008, 2.323, 21.552], [-3.021, -0.581, 21.563], [-4.035, -3.485, 21.549], [-3.021, 7.558, 21.566], [-4.029, 4.651, 21.563], [-5.035, 1.744, 21.568], [-6.047, -1.167, 21.55], [-7.048, -4.07, 21.53], [-7.049, 4.076, 21.55], [-8.056, 1.162, 21.563], [-6.712, -5.814, 19.844], [-7.721, -0.582, 19.851], [-0.672, 3.487, 19.844], [-1.678, 0.581, 19.852], [-2.685, -2.325, 19.854], [-1.678, 8.72, 19.854], [-2.686, 5.813, 19.854], [-3.693, 2.907, 19.856], [-4.699, 0.0, 19.855], [-5.707, -2.906, 19.843], [-5.706, 5.233, 19.851], [-6.713, 2.325, 19.855], [-0.336, 1.743, 18.721], [-1.344, 6.976, 18.728], [-2.352, 4.07, 18.726], [-3.357, 1.163, 18.729], [-4.362, -1.742, 18.725], [-1.342, -1.164, 18.728], [-4.363, 6.396, 18.728], [-5.37, 3.488, 18.728], [-6.377, 0.581, 18.728], [-7.386, -2.324, 18.721], [-5.369, -4.651, 18.721], [-8.39, 2.904, 18.726], [0.0, -0.002, 17.603], [-1.009, 5.233, 17.603], [-2.016, 2.325, 17.603], [-3.02, -0.581, 17.605], [-4.026, -3.487, 17.602], [-3.021, 7.558, 17.605], [-4.029, 4.651, 17.605], [-5.035, 1.744, 17.606], [-6.041, -1.161, 17.603], [-7.049, -4.07, 17.6], [-7.048, 4.068, 17.603], [-8.056, 1.161, 17.605], [-6.713, -5.814, 15.893], [-7.72, -0.581, 15.893], [-0.671, 3.488, 15.893], [-1.678, 0.581, 15.893], [-2.685, -2.326, 15.893], [-1.678, 8.72, 15.893], [-2.685, 5.814, 15.893], [-3.692, 2.907, 15.893], [-4.699, 0.0, 15.893], [-5.706, -2.907, 15.893], [-5.706, 5.232, 15.893], [-6.713, 2.326, 15.893], [0.0, 0.0, 12.731], [-1.007, 5.232, 12.731], [-2.014, 2.326, 12.731], [-3.021, -0.581, 12.731], [-4.028, -3.488, 12.731], [-3.021, 7.558, 12.731], [-4.028, 4.651, 12.731], [-5.035, 1.744, 12.731], [-6.042, -1.163, 12.731], [-7.049, -4.07, 12.731], [-7.049, 4.07, 12.731], [-8.056, 1.163, 12.731], [-6.713, -5.814, 11.022], [-7.72, -0.581, 11.022], [-0.671, 3.488, 11.022], [-1.678, 0.581, 11.022], [-2.685, -2.326, 11.022], [-1.678, 8.72, 11.022], [-2.685, 5.814, 11.022], [-3.692, 2.907, 11.022], [-4.699, 0.0, 11.022], [-5.706, -2.907, 11.022], [-5.706, 5.232, 11.022], [-6.713, 2.326, 11.022], [-0.336, 1.744, 9.898], [-1.343, 6.976, 9.898], [-2.35, 4.07, 9.898], [-3.356, 1.163, 9.898], [-4.364, -1.744, 9.898], [-1.343, -1.163, 9.898], [-4.364, 6.395, 9.898], [-5.37, 3.488, 9.898], [-6.377, 0.581, 9.898], [-7.384, -2.326, 9.898], [-5.37, -4.651, 9.898], [-8.391, 2.907, 9.898], [0.0, 0.0, 8.776], [-1.007, 5.232, 8.776], [-2.014, 2.326, 8.776], [-3.021, -0.581, 8.776], [-4.028, -3.488, 8.776], [-3.021, 7.558, 8.776], [-4.028, 4.651, 8.776], [-5.035, 1.744, 8.776], [-6.042, -1.163, 8.776], [-7.049, -4.07, 8.776], [-7.049, 4.07, 8.776], [-8.056, 1.163, 8.776], [-6.713, -5.814, 7.066], [-7.72, -0.581, 7.066], [-0.671, 3.488, 7.066], [-1.678, 0.581, 7.066], [-2.685, -2.326, 7.066], [-1.678, 8.72, 7.066], [-2.685, 5.814, 7.066], [-3.692, 2.907, 7.066], [-4.699, 0.0, 7.066], [-5.706, -2.907, 7.066], [-5.706, 5.232, 7.066], [-6.713, 2.326, 7.066]]}}, {"contact_thickness": "2 layers", "contact_strains": [0.0424, 0.0424], "area_A2": 126.45, "weight": 0.504, "values": {"electron_barrier_eV": -0.066, "hole_barrier_eV": 1.604, "work_function_of_slab_underside_eV": 4.896, "vacuum_level_change_on_adding_sheet_eV": -0.912, "rigid_work_of_separation_J_per_m2": 0.223, "spacing_between_outer_planes_A": 3.409}, "largest_force_eV_per_A": 0.015, "structure_from_learned_potential": {"cell_A": [[12.083, 0.0, 0.0], [-6.042, 10.465, 0.0], [0.0, 0.0, 38.192]], "symbols": ["Se", "In", "Se", "In", "Se", "Se", "In", "Se", "In", "Se", "Se", "In", "Se", "In", "Se", "Se", "In", "Se", "In", "Se", "Se", "In", "Se", "In", "Se", "Se", "In", "Se", "In", "Se", "Se", "In", "Se", "In", "Se", "Se", "In", "Se", "In", "Se", "Se", "In", "Se", "In", "Se", "Cl", "Cl", "Cl", "Cl", "Cl", "Cl", "Cl", "Cl", "Cl", "Cl", "Cl", "Cl", "Cl", "Ti", "Ti", "Ti", "Ti", "Ti", "Ti", "Ti", "Ti", "Ti", "Ti", "Ti", "Ti", "Ti", "C", "C", "C", "C", "C", "C", "C", "C", "C", "C", "C", "C", "C", "Ti", "Ti", "Ti", "Ti", "Ti", "Ti", "Ti", "Ti", "Ti", "Ti", "Ti", "Ti", "Ti", "Cl", "Cl", "Cl", "Cl", "Cl", "Cl", "Cl", "Cl", "Cl", "Cl", "Cl", "Cl", "Cl", "Cl", "Cl", "Cl", "Cl", "Cl", "Cl", "Cl", "Cl", "Cl", "Cl", "Cl", "Cl", "Cl", "Ti", "Ti", "Ti", "Ti", "Ti", "Ti", "Ti", "Ti", "Ti", "Ti", "Ti", "Ti", "Ti", "C", "C", "C", "C", "C", "C", "C", "C", "C", "C", "C", "C", "C", "Ti", "Ti", "Ti", "Ti", "Ti", "Ti", "Ti", "Ti", "Ti", "Ti", "Ti", "Ti", "Ti", "Cl", "Cl", "Cl", "Cl", "Cl", "Cl", "Cl", "Cl", "Cl", "Cl", "Cl", "Cl", "Cl"], "positions_A": [[-0.408, 1.3, 31.192], [-0.41, 3.626, 29.952], [-0.408, 3.627, 27.441], [1.604, 2.464, 25.757], [-0.41, 1.305, 24.454], [-2.422, 4.788, 31.192], [-2.424, 7.114, 29.952], [-2.423, 7.115, 27.441], [-0.409, 5.949, 25.757], [-2.427, 4.786, 24.455], [-4.436, 8.277, 31.192], [-4.438, 10.603, 29.952], [-4.436, 10.603, 27.441], [-2.424, 9.439, 25.752], [-4.445, 8.28, 24.464], [3.62, 1.3, 31.192], [3.618, 3.626, 29.952], [3.62, 3.628, 27.442], [5.634, 2.464, 25.758], [3.625, 1.307, 24.466], [1.606, 4.788, 31.192], [1.605, 7.114, 29.952], [1.607, 7.114, 27.442], [3.618, 5.951, 25.752], [1.605, 4.787, 24.453], [-0.408, 8.277, 31.192], [-0.409, 10.602, 29.952], [-0.408, 10.603, 27.441], [1.606, 9.439, 25.756], [-0.409, 8.268, 24.467], [7.648, 1.3, 31.192], [7.646, 3.626, 29.952], [7.647, 3.626, 27.441], [9.661, 2.463, 25.756], [7.653, 1.298, 24.457], [5.634, 4.788, 31.192], [5.632, 7.114, 29.952], [5.633, 7.114, 27.442], [7.646, 5.95, 25.756], [5.634, 4.79, 24.453], [3.62, 8.277, 31.192], [3.619, 10.602, 29.952], [3.62, 10.603, 27.441], [5.632, 9.44, 25.757], [3.619, 8.276, 24.454], [0.002, -0.01, 21.046], [3.248, 0.796, 21.032], [0.929, 3.215, 21.051], [-1.387, 5.64, 21.046], [-3.709, 8.046, 21.034], [6.497, 1.612, 21.043], [4.177, 4.021, 21.052], [1.86, 6.444, 21.053], [-0.466, 8.863, 21.03], [9.759, 2.414, 21.054], [7.438, 4.83, 21.053], [5.116, 7.242, 21.053], [2.785, 9.662, 21.051], [6.508, 8.586, 19.428], [-2.322, 9.391, 19.424], [1.395, 1.341, 19.428], [-0.927, 3.756, 19.43], [-3.25, 6.171, 19.428], [0.932, 10.197, 19.427], [4.65, 2.147, 19.428], [2.326, 4.561, 19.43], [0.003, 6.975, 19.428], [10.226, 0.537, 19.43], [7.904, 2.952, 19.43], [5.579, 5.367, 19.431], [3.255, 7.781, 19.431], [-4.183, 9.927, 18.335], [5.112, 0.268, 18.335], [2.789, 2.683, 18.335], [0.465, 5.098, 18.335], [-1.859, 7.512, 18.335], [8.366, 1.073, 18.335], [6.042, 3.488, 18.335], [3.718, 5.903, 18.335], [1.394, 8.318, 18.335], [-0.465, 1.878, 18.335], [9.295, 4.293, 18.335], [6.972, 6.708, 18.335], [4.648, 9.123, 18.335], [-0.001, 0.001, 17.248], [3.252, 0.806, 17.247], [0.929, 3.221, 17.248], [-1.395, 5.635, 17.248], [-3.719, 8.05, 17.247], [6.506, 1.61, 17.248], [4.182, 4.025, 17.248], [1.858, 6.44, 17.248], [-0.465, 8.855, 17.247], [9.759, 2.415, 17.248], [7.435, 4.83, 17.248], [5.112, 7.245, 17.248], [2.788, 9.66, 17.248], [6.506, 8.586, 15.623], [-2.324, 9.391, 15.623], [1.394, 1.342, 15.623], [-0.93, 3.756, 15.623], [-3.253, 6.171, 15.623], [0.93, 10.196, 15.623], [4.648, 2.147, 15.623], [2.324, 4.562, 15.623], [0.0, 6.976, 15.623], [10.224, 0.537, 15.623], [7.901, 2.952, 15.623], [5.577, 5.366, 15.623], [3.253, 7.781, 15.623], [0.0, 0.0, 12.436], [3.253, 0.805, 12.436], [0.93, 3.22, 12.436], [-1.394, 5.635, 12.436], [-3.718, 8.05, 12.436], [6.506, 1.61, 12.436], [4.183, 4.025, 12.436], [1.859, 6.44, 12.436], [-0.465, 8.855, 12.436], [9.76, 2.415, 12.436], [7.436, 4.83, 12.436], [5.112, 7.245, 12.436], [2.788, 9.66, 12.436], [6.506, 8.586, 10.806], [-2.324, 9.391, 10.806], [1.394, 1.342, 10.806], [-0.93, 3.756, 10.806], [-3.253, 6.171, 10.806], [0.93, 10.196, 10.806], [4.648, 2.147, 10.806], [2.324, 4.562, 10.806], [0.0, 6.976, 10.806], [10.224, 0.537, 10.806], [7.901, 2.952, 10.806], [5.577, 5.366, 10.806], [3.253, 7.781, 10.806], [-4.183, 9.928, 9.719], [5.112, 0.268, 9.719], [2.788, 2.683, 9.719], [0.465, 5.098, 9.719], [-1.859, 7.513, 9.719], [8.366, 1.073, 9.719], [6.042, 3.488, 9.719], [3.718, 5.903, 9.719], [1.394, 8.318, 9.719], [-0.465, 1.878, 9.719], [9.295, 4.293, 9.719], [6.971, 6.708, 9.719], [4.648, 9.123, 9.719], [0.0, 0.0, 8.63], [3.253, 0.805, 8.63], [0.93, 3.22, 8.63], [-1.394, 5.635, 8.63], [-3.718, 8.05, 8.63], [6.506, 1.61, 8.63], [4.183, 4.025, 8.63], [1.859, 6.44, 8.63], [-0.465, 8.855, 8.63], [9.76, 2.415, 8.63], [7.436, 4.83, 8.63], [5.112, 7.245, 8.63], [2.788, 9.66, 8.63], [6.506, 8.586, 7.0], [-2.324, 9.391, 7.0], [1.394, 1.342, 7.0], [-0.93, 3.756, 7.0], [-3.253, 6.171, 7.0], [0.93, 10.196, 7.0], [4.648, 2.147, 7.0], [2.324, 4.562, 7.0], [0.0, 6.976, 7.0], [10.224, 0.537, 7.0], [7.901, 2.952, 7.0], [5.577, 5.366, 7.0], [3.253, 7.781, 7.0]]}, "structure_after_dft": {"cell_A": [[12.083, 0.0, 0.0], [-6.042, 10.465, 0.0], [0.0, 0.0, 38.192]], "symbols": ["Se", "In", "Se", "In", "Se", "Se", "In", "Se", "In", "Se", "Se", "In", "Se", "In", "Se", "Se", "In", "Se", "In", "Se", "Se", "In", "Se", "In", "Se", "Se", "In", "Se", "In", "Se", "Se", "In", "Se", "In", "Se", "Se", "In", "Se", "In", "Se", "Se", "In", "Se", "In", "Se", "Cl", "Cl", "Cl", "Cl", "Cl", "Cl", "Cl", "Cl", "Cl", "Cl", "Cl", "Cl", "Cl", "Ti", "Ti", "Ti", "Ti", "Ti", "Ti", "Ti", "Ti", "Ti", "Ti", "Ti", "Ti", "Ti", "C", "C", "C", "C", "C", "C", "C", "C", "C", "C", "C", "C", "C", "Ti", "Ti", "Ti", "Ti", "Ti", "Ti", "Ti", "Ti", "Ti", "Ti", "Ti", "Ti", "Ti", "Cl", "Cl", "Cl", "Cl", "Cl", "Cl", "Cl", "Cl", "Cl", "Cl", "Cl", "Cl", "Cl", "Cl", "Cl", "Cl", "Cl", "Cl", "Cl", "Cl", "Cl", "Cl", "Cl", "Cl", "Cl", "Cl", "Ti", "Ti", "Ti", "Ti", "Ti", "Ti", "Ti", "Ti", "Ti", "Ti", "Ti", "Ti", "Ti", "C", "C", "C", "C", "C", "C", "C", "C", "C", "C", "C", "C", "C", "Ti", "Ti", "Ti", "Ti", "Ti", "Ti", "Ti", "Ti", "Ti", "Ti", "Ti", "Ti", "Ti", "Cl", "Cl", "Cl", "Cl", "Cl", "Cl", "Cl", "Cl", "Cl", "Cl", "Cl", "Cl", "Cl"], "positions_A": [[-0.387, 1.326, 31.131], [-0.39, 3.651, 29.893], [-0.386, 3.644, 27.379], [1.637, 2.488, 25.709], [-0.38, 1.332, 24.385], [-2.406, 4.807, 31.129], [-2.407, 7.135, 29.9], [-2.403, 7.131, 27.388], [-0.388, 5.96, 25.709], [-2.41, 4.811, 24.385], [-4.42, 8.3, 31.132], [-4.414, 10.627, 29.9], [-4.418, 10.628, 27.387], [-2.399, 9.463, 25.732], [-4.42, 8.316, 24.404], [3.641, 1.326, 31.134], [3.638, 3.649, 29.892], [3.647, 3.652, 27.38], [5.673, 2.493, 25.71], [3.66, 1.325, 24.408], [1.624, 4.808, 31.131], [1.626, 7.134, 29.896], [1.63, 7.127, 27.384], [3.645, 5.972, 25.694], [1.629, 4.807, 24.38], [-0.389, 8.293, 31.134], [-0.388, 10.621, 29.903], [-0.381, 10.627, 27.392], [1.63, 9.453, 25.719], [-0.393, 8.287, 24.411], [7.672, 1.32, 31.131], [7.663, 3.643, 29.893], [7.674, 3.652, 27.38], [9.686, 2.487, 25.697], [7.679, 1.312, 24.389], [5.653, 4.809, 31.129], [5.653, 7.133, 29.892], [5.652, 7.137, 27.38], [7.664, 5.981, 25.705], [5.661, 4.814, 24.377], [3.641, 8.297, 31.13], [3.646, 10.622, 29.896], [3.641, 10.627, 27.382], [5.645, 9.47, 25.706], [3.64, 8.298, 24.38], [0.003, -0.012, 20.983], [3.246, 0.795, 20.963], [0.928, 3.214, 20.989], [-1.384, 5.644, 20.981], [-3.706, 8.046, 20.965], [6.493, 1.614, 20.979], [4.175, 4.02, 20.99], [1.859, 6.449, 20.989], [-0.468, 8.866, 20.96], [9.759, 2.416, 20.995], [7.441, 4.831, 20.989], [5.118, 7.242, 20.992], [2.783, 9.666, 20.988], [6.508, 8.584, 19.353], [-2.324, 9.391, 19.341], [1.392, 1.339, 19.352], [-0.929, 3.756, 19.358], [-3.25, 6.17, 19.352], [0.928, 10.2, 19.35], [4.644, 2.146, 19.351], [2.322, 4.562, 19.359], [0.002, 6.979, 19.351], [10.224, 0.536, 19.359], [7.9, 2.952, 19.358], [5.577, 5.366, 19.359], [3.253, 7.783, 19.359], [-4.185, 9.926, 18.285], [5.112, 0.271, 18.284], [2.786, 2.684, 18.29], [0.466, 5.098, 18.293], [-1.857, 7.511, 18.284], [8.366, 1.076, 18.292], [6.041, 3.49, 18.293], [3.718, 5.903, 18.296], [1.397, 8.32, 18.29], [-0.467, 1.878, 18.293], [9.296, 4.292, 18.293], [6.971, 6.705, 18.291], [4.647, 9.123, 18.294], [-0.002, -0.001, 17.231], [3.251, 0.806, 17.226], [0.928, 3.22, 17.233], [-1.393, 5.633, 17.231], [-3.719, 8.047, 17.227], [6.507, 1.612, 17.23], [4.182, 4.027, 17.233], [1.861, 6.44, 17.233], [-0.463, 8.855, 17.226], [9.76, 2.415, 17.234], [7.436, 4.829, 17.233], [5.112, 7.243, 17.233], [2.79, 9.66, 17.232], [6.506, 8.586, 15.598], [-2.324, 9.391, 15.598], [1.394, 1.342, 15.598], [-0.93, 3.756, 15.598], [-3.253, 6.171, 15.598], [0.93, 10.196, 15.598], [4.648, 2.147, 15.598], [2.324, 4.562, 15.598], [0.0, 6.976, 15.598], [10.224, 0.537, 15.598], [7.901, 2.952, 15.598], [5.577, 5.366, 15.598], [3.253, 7.781, 15.598], [0.0, 0.0, 12.513], [3.253, 0.805, 12.513], [0.93, 3.22, 12.513], [-1.394, 5.635, 12.513], [-3.718, 8.05, 12.513], [6.506, 1.61, 12.513], [4.183, 4.025, 12.513], [1.859, 6.44, 12.513], [-0.465, 8.855, 12.513], [9.76, 2.415, 12.513], [7.436, 4.83, 12.513], [5.112, 7.245, 12.513], [2.788, 9.66, 12.513], [6.506, 8.586, 10.881], [-2.324, 9.391, 10.881], [1.394, 1.342, 10.881], [-0.93, 3.756, 10.881], [-3.253, 6.171, 10.881], [0.93, 10.196, 10.881], [4.648, 2.147, 10.881], [2.324, 4.562, 10.881], [0.0, 6.976, 10.881], [10.224, 0.537, 10.881], [7.901, 2.952, 10.881], [5.577, 5.366, 10.881], [3.253, 7.781, 10.881], [-4.183, 9.928, 9.821], [5.112, 0.268, 9.821], [2.788, 2.683, 9.821], [0.465, 5.098, 9.821], [-1.859, 7.513, 9.821], [8.366, 1.073, 9.821], [6.042, 3.488, 9.821], [3.718, 5.903, 9.821], [1.394, 8.318, 9.821], [-0.465, 1.878, 9.821], [9.295, 4.293, 9.821], [6.971, 6.708, 9.821], [4.648, 9.123, 9.821], [0.0, 0.0, 8.761], [3.253, 0.805, 8.761], [0.93, 3.22, 8.761], [-1.394, 5.635, 8.761], [-3.718, 8.05, 8.761], [6.506, 1.61, 8.761], [4.183, 4.025, 8.761], [1.859, 6.44, 8.761], [-0.465, 8.855, 8.761], [9.76, 2.415, 8.761], [7.436, 4.83, 8.761], [5.112, 7.245, 8.761], [2.788, 9.66, 8.761], [6.506, 8.586, 7.127], [-2.324, 9.391, 7.127], [1.394, 1.342, 7.127], [-0.93, 3.756, 7.127], [-3.253, 6.171, 7.127], [0.93, 10.196, 7.127], [4.648, 2.147, 7.127], [2.324, 4.562, 7.127], [0.0, 6.976, 7.127], [10.224, 0.537, 7.127], [7.901, 2.952, 7.127], [5.577, 5.366, 7.127], [3.253, 7.781, 7.127]]}}], "notes_on_the_results": {"notes": ["the sheet is polar, so its ionisation energy and affinity are those of the side that faces the contact; on the free sheet's far side the vacuum level differs from that side's by −1.36 eV, in r²SCAN", "in the slab's own method the sheet's conduction edge lies at −0.24 eV from the Fermi level, so with 0.1 eV of smearing electrons enter that band and hold the Fermi level there; the electron barrier uses HSE06's edge with its spin–orbit shift, which lies at +0.13 eV from that one"]}, "run_times": ["starting structure from the learned potential PET-MAD, 2 runs (155 to 175 atoms): 49 to 93 s each on 16 vCPUs (AMD EPYC).", "r²SCAN+rVV10 relaxation in our DFT code, 2 runs (155 to 175 atoms): 666 to 1,433 s each on 60 vCPUs (AMD EPYC).", "r²SCAN+rVV10 single point in our DFT code, 2 runs (155 to 175 atoms): 249 to 394 s each on 60 vCPUs (AMD EPYC, Intel Xeon).", "r²SCAN+rVV10 single points on the whole and its two parts in our DFT code, 2 runs (155 to 175 atoms): 221 to 409 s each on 60 vCPUs (AMD EPYC)."]}